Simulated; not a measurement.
{"formula": "Cu3Cr(PO4)4", "space_group": "Pm", "property": "effective masses", "method": {"name": "r²SCAN without spin–orbit coupling or phonons, as the bare bands' conductivity masses, averaged over each edge's carriers at 300 K", "program": "The DFT code and BoltzTraP2 26.3.1", "known_error": "Our tests don't cover masses that fail their checks, or that are from a gap under 0.1 eV."}, "notes": ["Carrier masses, by BoltzTraP2 on the DFT code's bands in r²SCAN without spin–orbit coupling, whose gap is 0.08 eV. They are averaged over the carriers in all of a band edge's valleys at 300 K, with one relaxation time. Below, k is in the reciprocal axes of the conventional cell. The figures in these notes are only a guide, and aren't given as values.", "Values are capped at 50 mₑ. A heavier mass is only rough, and the interpolation's noise can make it far too light.", "The remaining notes are on the crystal's structure and ground state.", "r²SCAN can choose the wrong magnetic order, or give one to a crystal that really has none."], "caution": "Some of these results are doubtful; see the notes after them.", "values": {"electron_mass_mₑ": null, "hole_mass_mₑ": null}, "structure": {"cell": {"a": 4.911, "b": 5.9, "c": 9.861, "beta": 92.62}, "sites": [["Cu", "1a", 0, 0, 0], ["Cu", "1a", 0.2608, 0, 0.4917], ["Cu", "1b", 0.5086, 0.5, 0.8848], ["Cr", "1b", 0.852, 0.5, 0.4051], ["P", "1a", 0.4398, 0, 0.8038], ["P", "1a", 0.8268, 0, 0.2891], ["P", "1b", 0.3101, 0.5, 0.5838], ["P", "1b", 0.9683, 0.5, 0.0862], ["O", "1a", 0.1344, 0, 0.3129], ["O", "1a", 0.1339, 0, 0.8295], ["O", "1a", 0.4707, 0, 0.6509], ["O", "1a", 0.7575, 0, 0.1369], ["O", "1b", 0.0316, 0.5, 0.24], ["O", "1b", 0.2692, 0.5, 0.7357], ["O", "1b", 0.6079, 0.5, 0.5548], ["O", "1b", 0.6574, 0.5, 0.0601], ["O", "2c", 0.107, 0.2981, 0.0188], ["O", "2c", 0.1347, 0.309, 0.5105], ["O", "2c", 0.5952, 0.2, 0.8717], ["O", "2c", 0.6976, 0.2129, 0.358]], "relaxed_in": "r²SCAN", "starting_structure": "a calculated one from the Alexandria database"}, "ground_state": {"method": "r²SCAN", "program": "dft", "energy_above_hull_meV_per_atom": 92, "magnetic_order": "ferromagnetic", "kind_of_order_is_decided_in_this_method": false}, "notes_on_the_results": {"notes": ["Electrons, whose edge lies at the zone-boundary point k = (0.5, 0, 0): 0.57 mₑ along b, 2.36 at 7° from c and 17.1 at 7° from the normal to the bc plane, with a harmonic mean of 1.35. Their density-of-states mass, that of one band with both spins which would hold as many carriers as all their valleys do, is 1.38 mₑ. At the edge's own wavevector, the next band of its spin lies 0.25 eV higher. Among the states within 0.1 eV of the edge, that vertical distance falls to about 0.17 eV. The other spin's edge lies about 0.20 eV higher.", "Holes, whose edge lies at the zone-boundary point k = (0, 0.5, 0.5): 0.98 mₑ along b, 12.0 at 2° from [101] and 190 at 22° from a, with a harmonic mean of 2.71. Their density-of-states mass, that of one band with both spins which would hold as many carriers as all their valleys do, is 4.32 mₑ. At the edge's own wavevector, the next band of its spin lies 0.31 eV lower. Among the states within 0.1 eV of the edge, that vertical distance falls to about 0.16 eV. The other spin's edge lies about 0.13 eV lower.", "With a gap under 0.1 eV the masses are unsure, since a slight error in the levels could close it, or change a light mass greatly.", "The remaining notes are on the crystal's structure and ground state.", "The magnetic order is undecided, since the lowest states are too close to rank with confidence.", "Without a U, the gap in r²SCAN of a compound with moments on an open d shell can be several times too narrow."]}, "run_times": {"this_property": ["r²SCAN single point with band energies, 5 runs (24 atoms, 320 k-points, spin-polarised): from 2.0 min (bands at 57 k-points) to 3.0 min (bands at 320 k-points) on 16 vCPUs (AMD EPYC), summing to 12 min.", "BoltzTraP2, band interpolation and Boltzmann transport (24 atoms, 11 bands, 567 irreducible k-points): 6 s on 4 vCPUs (Intel Xeon).", "Together these used 3.3 vCPU-hours."]}}